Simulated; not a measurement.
{"formula": "CsTlHgTe2", "space_group": "P2/c", "property": "Bader charges", "method": {"name": "r²SCAN+rVV10, with Bader's analysis of the density", "program": "our DFT code", "known_error": "In our tests on over 100 crystals, our DFT code's and VASP's mean charges of an element differed by 0.01 e in the median, and by about 0.3 e at most, in perchlorates, where our DFT code's match a calculation with all the electrons."}, "notes": ["A Bader charge is not an oxidation state: in a salt it's usually smaller, and in an alloy it also counts how the atoms share the space.", "Our own script averages the atoms' charges, and gives any maximum of the density on a bond between two like atoms of a non-metal or metalloid to those atoms.", "The values leave out spin–orbit coupling.", "The remaining notes are on the crystal's structure and ground state.", "Without spin–orbit coupling, a narrow gap in r²SCAN+rVV10 of a compound of Sb, Te, Hg or Tl can be too wide as well as too narrow."], "caution": "The crystal's structure or ground state is in some doubt; see the notes after the results.", "structure": {"cell": {"a": 8.322, "b": 6.606, "c": 7.234, "beta": 102.51}, "sites": [["Cs", "2e", 0, 0.2385, 0.25], ["Tl", "2f", 0.5, 0.0658, 0.25], ["Hg", "2b", 0.5, 0.5, 0], ["Te", "4g", 0.248, 0.2736, 0.8184]], "relaxed_in": "r²SCAN+rVV10", "starting_structure": "a calculated one from the Alexandria database"}, "values": {"mean_charges_e": {"Cs": 0.78, "Tl": 0.34, "Hg": 0.09, "Te": -0.61}, "mean_basin_volumes_Å3": {"Cs": 40.5, "Tl": 32.4, "Hg": 28.4, "Te": 46.4}}, "ground_state": {"method": "r²SCAN+rVV10", "program": "our DFT code", "energy_above_hull_meV_per_atom": 40, "magnetic_order": "none"}, "notes_on_the_results": {"notes": ["The remaining notes are on the crystal's structure and ground state.", "The crystal's relaxation moved far from the starting structure."]}, "run_times": {"this_property": ["Our DFT code, r²SCAN+rVV10 single point with Bader charges (10 atoms, 96 k-points): 44 s on 4 vCPUs (AMD EPYC)."]}}